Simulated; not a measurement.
{"property": "XPS core-level shifts at a defect", "host": "4H-SiC", "formula": "SiC", "space_group": "P6_3mc", "defect": "O on a site of C next to Si on a site of C", "symbol": "O_C–Si_C(0)", "charge": 0, "series": ["Core-level shifts of O in 4H-SiC", "Core-level shifts of the host's atoms around a guest on a site of C next to Si on a site of C in 4H-SiC"], "method": "Every value is calculated by DFT, and not measured, in the plane-wave PAW program VASP 6.6.1. The cell has 160 sites, on a lattice from r²SCAN in our DFT code, with one mean-value k-point, a cutoff of 410 eV and the PAW files C, O and Si_GW. The start is the lowest state of this charge in an earlier search of many sites, shapes and spins, in r²SCAN and HSE06. Its relaxation is in the meta-GGA r²SCAN, as a closed shell. That state's bonds, charges and core levels are used to choose at most three atoms, within 5.5 Å of the defect. On that structure, r²SCAN, the screened hybrid HSE06 and the GGA PBEsol give each one's binding energy as the difference of two total energies (ΔSCF), without and with a whole core hole. Its electron leaves the cell, the valence electrons relax, and the atoms and the other core electrons are held. The hole has no spin, and there is no spin–orbit coupling. Such an energy holds a constant of the PAW file, so only its shift is given, from a reference in the same supercell. Our own code aligns each cell with the perfect one by its far atoms' core levels, and takes out the potential of a charged defect's images, as Kumagai and Oba's point charges (Phys. Rev. B 89, 195205) in the crystal's calculated static permittivity. Bader charges are from critic2, with the smooth valence density summed in the whole density's basins, so they can differ from all-electron ones. The warm-ups start from neutral atoms' density, which in a charged cell draws a harmless warning from VASP's mixer (BRMIX).", "definitions": "A positive shift is to a higher binding energy. It's that between two peaks of one sample, with one Fermi level, in the limit of few defects. A defect that moves the Fermi level also moves all the peaks together, which isn't counted. A charged defect's own potential is counted, with no screening by free carriers or by a nearby defect of the other sign. The initial-state part is from the Kohn–Sham core level in the ground state, and the screening part is the rest, which is negative where the electrons screen the hole better than at the reference. The final state is the one that an SCF with a closed shell reached, and there are no satellites, widths or intensities. Few atoms lie beside a dilute defect, so a shift doesn't show that its peak could be seen. A small v is a vacancy.", "lab_check": "This method missed its lab check, whose mark was a mean miss of 25%. On 36 shifts of a host's atom with one or two known bonds changed, r²SCAN's mean miss was 0.63 eV, or 56% of the measured shifts' mean size (59% in HSE06 and 52% in PBEsol). Of the 34 that were measured at 0.3 eV or more, it gave 33 the right sign and 1 almost no shift, but it gave the smaller shift of Si–H in silicon the wrong sign. All are lines of O, C, Si, Ge or As, so no metal's line was checked, and none was measured at a lone defect in a bulk crystal. They are of the same bond at a surface, at an interface or in a film, where its strain, screening and charge differ. Our shift was too large in 13 of the 14 where our defect was charged (mostly O–H), and too small in 15 of the 22 where it was neutral. On 6 shifts between two forms of a guest, mostly in heavily doped or implanted samples, r²SCAN's mean miss was 2.55 eV (89%), with every sign right. Most of that miss is from two shifts in SiO₂ between forms of opposite charge, which it made about 2.5 times too large.", "known_error": "In our tests in r²SCAN, a cell about twice as large moved 35 shifts at 16 charged defects by a mean 0.02 eV (1.5% of their mean size) and at most 0.08, and 12 shifts at 6 neutral ones by a mean 0.04 eV (6%) and at most 0.15, at a deep defect in silicon. A cutoff of 600 eV with harder PAW files for the light elements moved 20 shifts by a mean 0.01 eV (0.7%). Like atoms' core levels in the perfect cells differ by up to 0.04 eV, and mostly by under 0.01, so a shift of under 0.1 eV means little. Searching 61 defects again, with three times the random moves, found a lower state at 7 of their 183 stable charges (4%).", "notes": ["In our tests on a few gas molecules, the frozen core of this PAW file for Si made Si 2p shifts about 10% larger than all-electron ΔSCF's in PySCF with bonds to F or Cl, and about 20% with bonds to O."], "lines": [{"line": "O 1s", "atom": "O1", "which": "the defect's own O", "neighbours_in_r²SCAN": "2 Si at 1.67 Å", "against": "the line of O_C(+2) in the same crystal", "shift_eV": {"r²SCAN": -2.81, "HSE06": -2.83, "PBEsol": -2.62}, "agreement_between_methods": "The three methods agree on the sign. They span 0.21 eV, or 8% of their mean size.", "parts_in_r²SCAN_eV": {"initial_state": -3.39, "screening": 0.58}, "alignment_and_images_included_in_r²SCAN_eV": -0.61, "reference_sites_in_r²SCAN": [{"neighbours": "4 Si at 2.00 to 2.02 Å", "Bader_charge_e": -1.66}]}, {"line": "Si 2p", "atom": "Si2", "which": "part of the defect itself, on no site of Si's own or sharing one", "neighbours_in_r²SCAN": "4 Si at 2.17 to 2.21 Å", "against": "the mean line of Si's sites in the perfect crystal", "shift_eV": {"r²SCAN": -2.87, "HSE06": -2.82, "PBEsol": -2.58}, "agreement_between_methods": "The three methods agree on the sign. They span 0.29 eV, or 11% of their mean size.", "parts_in_r²SCAN_eV": {"initial_state": -2.52, "screening": -0.35}, "alignment_and_images_included_in_r²SCAN_eV": 0.05, "reference_sites_in_r²SCAN": [{"share": 0.5, "neighbours": "4 C at 1.88 to 1.89 Å", "Bader_charge_e": 2.74, "shift_from_the_mean_eV": -0.02}, {"share": 0.5, "neighbours": "4 C at 1.89 to 1.90 Å", "Bader_charge_e": 2.73, "shift_from_the_mean_eV": 0.02}]}, {"line": "C 1s", "atom": "C17", "which": "of the C at and around the defect, the one with the largest initial-state shift, which is on or near a site of its own, 3.1 Å from the nearest part of the defect", "neighbours_in_r²SCAN": "4 Si at 1.91 to 1.92 Å", "against": "the line of C on the same kind of site in the perfect crystal", "shift_eV": {"r²SCAN": 0.34, "HSE06": 0.35, "PBEsol": 0.33}, "shift_from_the_mean_line_of_all_its_sites_eV": {"r²SCAN": 0.32, "HSE06": 0.33, "PBEsol": 0.3}, "agreement_between_methods": "The three methods agree on the sign. They span 0.02 eV, or 6% of their mean size.", "parts_in_r²SCAN_eV": {"initial_state": 0.4, "screening": -0.06}, "alignment_and_images_included_in_r²SCAN_eV": 0.05, "reference_sites_in_r²SCAN": [{"is_this_atom's": true, "share": 0.5, "neighbours": "4 Si at 1.88 to 1.90 Å", "Bader_charge_e": -2.73, "shift_from_the_mean_eV": -0.03}, {"share": 0.5, "neighbours": "4 Si at 1.89 Å", "Bader_charge_e": -2.73, "shift_from_the_mean_eV": 0.03}]}], "structure_in_r²SCAN": {"shape": "One O lies 0.75 Å from a 4-fold site of C, with 2 Si at 1.67 Å. One Si lies on a 4-fold site of C, with 4 Si at 2.17 to 2.21 Å. Those two atoms are 2.99 Å apart. Of the host's other atoms, these have drawn together: Si–Si from 3.08 to 2.49 Å. The site of C that holds O is of kind 2 of 2, which has 4 Si at 1.89 Å in the perfect crystal. The site of C that holds Si is of kind 2 of 2, which has 4 Si at 1.89 Å in the perfect crystal.", "largest_force_eV_per_Å": 0.02, "triplet_above_the_closed_shell_at_this_structure_and_k_point_eV": 2.57, "nearest_and_most_shifted_atoms": {"columns": "atom, x, y and z (Å from the defect's middle), and initial-state shift (eV; C 1s, O 1s and Si 2p) from its own site in the perfect crystal, or for one of the defect's own atoms from its reference", "rows": ["O1 -0.434 -1.411 -0.229 -3.39", "Si2 0.434 1.411 0.230 -2.52", "Si3 0.761 -2.031 0.759 +0.49", "Si4 -0.808 -1.134 -1.836 +0.49", "Si5 0.607 1.583 -1.926 -0.51", "Si6 2.325 0.593 0.911 -0.57", "Si7 0.572 3.507 0.906 -0.53", "Si8 -1.392 0.447 1.027 -0.70", "Si9 -2.541 -1.756 0.944 +0.09", "C10 0.662 -3.783 0.191 -0.16", "C11 -0.905 -2.890 -2.377 -0.16", "C12 0.670 -0.213 -2.440 -0.16", "C13 2.268 -1.133 0.187 -0.17", "Si14 0.634 -3.755 -1.703 +0.04", "C15 -2.424 -3.590 0.220 +0.31", "Si16 2.191 -1.070 -1.708 +0.08", "C17 0.582 -1.923 2.657 +0.40"]}, "references": {"O_C(+2)": "One O lies on a 4-fold site of C, with 4 Si at 2.00 to 2.02 Å. The site of C that holds O is of kind 1 of 2, which has 4 Si at 1.88 to 1.90 Å in the perfect crystal."}, "primitive_cell_Å": ["3.0779 0.0000 0.0000", "-1.5390 2.6655 0.0000", "0.0000 0.0000 10.0772"], "supercell_matrix": [[0, 4, 0], [2, -1, -1], [-5, -2, 0]], "nearest_image_Å": 12.3}, "run_times": ["r²SCAN relaxation in VASP, with core levels and a triplet's single point, 2 runs (160 atoms): 627 to 726 s each on 16 vCPUs (AMD EPYC, Intel Xeon).", "r²SCAN relaxation of the perfect cell in VASP, with core levels and Bader charges (160 atoms): 369 s on 16 vCPUs (AMD EPYC).", "r²SCAN single point in VASP, and its Bader charges in critic2, 3 runs (160 atoms): 190 to 310 s each on 16 vCPUs (AMD EPYC).", "r²SCAN single points without a core hole and with each, in VASP, from a semilocal warm-up, 4 runs (160 atoms): 379 to 752 s each on 16 vCPUs (AMD EPYC).", "HSE06 single point without a core hole, in VASP, from a semilocal warm-up, 3 runs (160 atoms): 566 to 713 s each on 16 vCPUs (AMD EPYC).", "HSE06 single point with a core hole, in VASP, from a semilocal warm-up, 8 runs (160 atoms): 397 to 757 s each on 16 vCPUs (AMD EPYC, Intel Xeon).", "PBEsol single points without a core hole and with each, in VASP, from a semilocal warm-up, 4 runs (160 atoms): 113 to 249 s each on 16 vCPUs (AMD EPYC).", "PBEsol single point without a core hole, in VASP, from a semilocal warm-up (160 atoms): 72 s on 16 vCPUs (AMD EPYC)."]}